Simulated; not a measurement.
{"formula": "Y5Sc5Sn6", "space_group": "Amm2", "property": "magnetic moments under pressure", "method": {"name": "r²SCAN, from cells of slightly less and more volume with the shape and atoms relaxed, at 0 K", "program": "dft", "known_error": "In our tests of r²SCAN on three strongly magnetic metals, the net moment's fall with pressure was within 12% of the measured one in two of them, but three times too small in YFe₂, and in 29 crystals whose d ln m/d ln V was 1 or more, another meta-GGA found no magnetic order in half, and typically differed by a factor of two in the rest."}, "notes": ["The values leave out spin–orbit coupling."], "caution": "The crystal's structure or ground state is in some doubt; see the notes after the results.", "structure": {"cell": {"a": 6.264, "b": 15.059, "c": 8.757}, "sites": [["Y", "2a", 0, 0, 0], ["Y", "4d", 0, 0.1189, 0.3644], ["Y", "4e", 0.5, 0.1199, 0.1241], ["Sc", "2b", 0.5, 0, 0.4876], ["Sc", "8f", 0.2506, 0.1672, 0.7441], ["Sn", "2a", 0, 0, 0.6437], ["Sn", "2b", 0.5, 0, 0.8397], ["Sn", "4d", 0, 0.2002, 0.0446], ["Sn", "4e", 0.5, 0.1955, 0.4457]], "relaxed_in": "r²SCAN", "starting_structure": "a guess, made by putting other elements into another crystal's structure, and relaxing or resizing it with learned potentials"}, "values": {"log_moment_slope_with_log_volume": 4.25, "hydrostatic_bulk_modulus_GPa": 70.4}, "ground_state": {"method": "r²SCAN", "program": "dft", "energy_above_hull_meV_per_atom": 4, "magnetic_order": "ferromagnetic", "kind_of_order_is_decided_in_this_method": false}, "notes_on_the_results": {"notes": ["With 2% less and more volume (steps of 0.02 in ln V), and the shape and atoms relaxed, in the same magnetic order, the pressure changes by +1.47 and −1.35 GPa, which is a bulk modulus of 70.4 GPa. Each 1% of volume changes a by 0.42%, b by 0.30% and c by 0.28%.", "The integral of the spin density's size, which is 0.11 μB per atom, changes by −9.48% when squeezed and by +7.54% when stretched, so d ln m/d ln V is 4.25. The net moment changes by −0.117 and +0.091 μB per formula unit.", "The remaining notes are on the crystal's structure and ground state.", "The magnetic order is undecided, since the lowest states are too close to rank with confidence. DFT often gives a metal weak moments that the real one lacks, so this one's may not be real."]}, "run_times": {"this_property": ["r²SCAN relaxation in a fixed cell, 6 runs (16 atoms, 252 k-points, spin-polarised): from 92 s to 6.6 min (both of those: 3 steps) on 16 vCPUs, summing to 23 min."]}}